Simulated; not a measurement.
{"formula": "Sc3ZrO6", "space_group": "P2_1/m", "property": "lattice thermal conductivity", "of": {"temperature_K": 600}, "method": {"name": "the phonons' Boltzmann equation with three-phonon, four-phonon and isotope scattering but none by electrons, and wave-like tunnelling between branches, on forces from r²SCAN", "program": "The DFT code, phono3py 4.13 and FourPhonon 1.3, with our own scripts for the force constants", "known_error": "In our test on six metals, against the lattice's part in published calculations that have the electrons' scattering, three came within 15% and three were about 2 to 4 times too high, and four carbides and nitrides that we checked for their high values were 4 to 9 times too high."}, "notes": ["The crystal is taken as perfectly ordered, and any mixing of its elements on one kind of site, as in a solid solution, would usually lower the conductivity, and greatly if their masses differ widely.", "The conductivity is a mean over directions, for the perfect lattice as it is at 0 K, whether or not that survives to this temperature.", "The force constants were fitted to the forces in 70 randomly displaced supercells, without the long-range forces of Born charges, which need a gap.", "In r²SCAN the crystal has no gap, or one of under 0.1 eV. Heat that electrons carry, which is most of a good metal's, is left out, and so is their scattering of phonons. In our test, InAs, InSb and black phosphorus, whose calculated gaps are under 0.1 eV, came within 13% of their measured conductivities. Cu, TiC and θ-TaN came within 15% of the lattice's part in published calculations that have that scattering, but W was 4 times as high. Al was about 2 to 3.5 times as high as published even without it. TiN, HfN, TaC and NbC, which were checked for their high values, were 4 to 9 times as high as published lattice parts.", "The strongest bonds set the cubic forces' share, which says little of a loosely held atom.", "The carriers' medians are weighted by the heat that each mode carries, and that of the free path needn't be the product of the other two. These medians follow whichever modes still carry the heat, so more scattering can raise them.", "Branches are counted from the lowest at each wavevector.", "The phonons' mesh has 325 wavevectors, and a listed mode's share of the heat is that of all its equivalent wavevectors together. The modes nearest Γ also stand for the longer waves that the mesh misses, so their shares, and those of the lowest frequencies, depend on the mesh.", "Tunnelling between branches is in the conductivity, and is left out of the shares of the heat and of the medians.", "The grains' walls are taken to scatter every phonon. The values by axis within one grain have the bulk crystal's tunnelling.", "An element's sites are numbered in the order in which the structure lists them.", "The heat capacity and the diffusivity too are the vibrations' alone.", "The supercells' electrons are smeared by 0.2 eV, which weakens any anomaly that comes from the Fermi surface.", "Wavevectors q are in the reciprocal axes of the conventional cell."], "structure": {"cell": {"a": 8.507, "b": 3.117, "c": 8.731, "beta": 107.01}, "sites": [["Sc", "2e", 0.0669, 0.25, 0.169], ["Sc", "2e", 0.3308, 0.25, 0.9165], ["Sc", "2e", 0.8217, 0.25, 0.4909], ["Zr", "2e", 0.451, 0.25, 0.3085], ["O", "2e", 0.0319, 0.25, 0.3929], ["O", "2e", 0.097, 0.25, 0.9338], ["O", "2e", 0.3848, 0.25, 0.5347], ["O", "2e", 0.5789, 0.25, 0.9077], ["O", "2e", 0.6867, 0.25, 0.2468], ["O", "2e", 0.762, 0.25, 0.7239]], "relaxed_in": "r²SCAN", "starting_structure": "a calculated one from the Alexandria database"}, "values": {"conductivity_W_per_m_K": 4.7, "conductivity_by_axis_W_per_m_K": {"a": 3.5, "b": 6.1, "c": 4.3}, "isotopically_pure_conductivity_W_per_m_K": 4.7, "conductivity_in_100_nm_grains_W_per_m_K": 4.0, "conductivity_by_axis_within_one_100_nm_grain_W_per_m_K": {"a": 3.0, "b": 5.5, "c": 3.6}, "frequency_below_which_heat_is_carried_in_100_nm_grains_cm-1": {"50%": 125, "90%": 289}, "percent_of_heat_by_the_lowest_three_branches_in_100_nm_grains": 50, "lattice_thermal_diffusivity_mm2_per_s": 1.3, "isochoric_heat_capacity_MJ_per_m3_K": 3.49, "heat_carriers": {"median_free_path_nm": 8.2, "median_speed_km_per_s": 3.8, "median_lifetime_ps": 2.4, "percent_of_heat_capacity_that_carries_half_the_heat": 1.3}, "frequency_below_which_heat_is_carried_cm-1": {"50%": 105, "90%": 274}, "percent_of_heat_by_frequency_cm-1": {"0 to 50": 13, "50 to 100": 34, "100 to 150": 18, "150 to 200": 12, "200 to 250": 9, "250 to 300": 6, "300 to 350": 2, "350 to 400": 2, "over 400": 4}, "percent_of_heat_by_branch": {"1": 19, "2": 21, "3": 17, "4": 5, "5": 3, "6": 3, "7 to 60": 32}, "modes_that_carry_the_most_heat": [{"branch": 3, "at": "q = (0, 0, 1/5)", "equivalent_wavevectors": 2, "frequency_cm-1": 67, "speed_km_per_s": 8.1, "lifetime_ps": 9.5, "percent_of_heat": 3.3}, {"branch": 3, "at": "q = (1/5, 0, 0)", "equivalent_wavevectors": 2, "frequency_cm-1": 66, "speed_km_per_s": 7.8, "lifetime_ps": 7.5, "percent_of_heat": 2.5}, {"branch": 1, "at": "q = (0, 0, 1/5)", "equivalent_wavevectors": 2, "frequency_cm-1": 37, "speed_km_per_s": 4.5, "lifetime_ps": 21, "percent_of_heat": 2.3}, {"branch": 3, "at": "q = (0, 1/13, 0)", "equivalent_wavevectors": 2, "frequency_cm-1": 64, "speed_km_per_s": 7.5, "lifetime_ps": 6.6, "percent_of_heat": 2.1}, {"branch": 1, "at": "q = (1/5, 1/13, 0)", "equivalent_wavevectors": 4, "frequency_cm-1": 50, "speed_km_per_s": 4.6, "lifetime_ps": 10, "percent_of_heat": 2.1}, {"branch": 2, "at": "q = (1/5, 0, 0)", "equivalent_wavevectors": 2, "frequency_cm-1": 36, "speed_km_per_s": 4.4, "lifetime_ps": 19, "percent_of_heat": 2.0}, {"branch": 2, "at": "q = (0, 1/13, 1/5)", "equivalent_wavevectors": 4, "frequency_cm-1": 49, "speed_km_per_s": 4.2, "lifetime_ps": 11, "percent_of_heat": 1.9}, {"branch": 3, "at": "q = (1/5, 0, −1/5)", "equivalent_wavevectors": 2, "frequency_cm-1": 78, "speed_km_per_s": 7.3, "lifetime_ps": 5.8, "percent_of_heat": 1.7}], "heat_capacity_weighted_anharmonic_linewidth_percent_of_frequency": 2.7, "cubic_forces_at_classical_thermal_displacements_percent_of_harmonic": 19, "four_phonon_percent_of_heat_carrying_phonons_scattering": 6, "tunnelling_percent_of_conductivity": 18}, "ground_state": {"method": "r²SCAN", "program": "dft", "energy_above_hull_meV_per_atom": 70, "magnetic_order": "none"}, "notes_on_the_results": {"notes": ["The conductivity would be 6% higher without four-phonon scattering, and 1% lower in the relaxation-time approximation.", "Our own correction for the longest sound waves, which phono3py's mesh samples poorly, gives 11% of the conductivity.", "Tunnelling isn't calculated again for the mean values without four-phonon scattering, with one isotope of each element and in grains, but is held at 0.85 W/(m K).", "By the fitted force constants, the lowest optical mode at Γ is 105 cm⁻¹, moving the atoms mostly along b, with 63% of its kinetic energy on Sc (23% on Sc2 and 20% on Sc3), 27% on O and 11% on Zr; and the lowest mode of the waves that double the cell, at q = (1/2, 0, 0), is 63 cm⁻¹, moving the atoms mostly along b, with 43% of its kinetic energy on Zr, 31% on Sc (30% on Sc2) and 26% on O.", "A separate calculation of its harmonic spectrum, by frozen waves, found no imaginary mode at its own wavevectors."]}, "run_times": {"this_property": ["Drawing of randomly displaced supercells: 2 s on 4 vCPUs (AMD EPYC).", "r²SCAN single point, 74 runs: from 22 s (60 atoms, 3×3×3 k-mesh) to 2.6 min (100 atoms, 48 k-points) on 16 vCPUs (AMD EPYC), summing to 70 min.", "phono3py and FourPhonon, phonon Boltzmann transport with three-phonon scattering and randomly sampled four-phonon processes, after a fit of force constants to given forces (20 atoms, 325 three-phonon q-points): 5.2 min on 16 vCPUs (Intel Xeon).", "Together these used 20 vCPU-hours."]}}